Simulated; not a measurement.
{"formula": "TlCuPaTe4", "space_group": "P2_1/m", "property": "Bader charges", "method": {"name": "r²SCAN+rVV10, with Bader's analysis of the density", "program": "our DFT code", "known_error": "In our tests on over 100 crystals, our DFT code's and VASP's mean charges of an element differed by 0.01 e in the median, and by about 0.3 e at most, in perchlorates, where our DFT code's match a calculation with all the electrons."}, "notes": ["Sites are numbered by element in the order of the structure's list, and are given only where an element's atoms differ by 0.05 e or more.", "A Bader charge is not an oxidation state: in a salt it's usually smaller, and in an alloy it also counts how the atoms share the space.", "Our own script averages the atoms' charges, and gives any maximum of the density on a bond between two like atoms of a non-metal or metalloid to those atoms.", "Electrons between the atoms, as in an electride, count as an atom's unless the density has a maximum there.", "The values leave out spin–orbit coupling.", "The remaining notes are on the crystal's structure and ground state.", "Few compounds of Pa have been made, so a missing competing phase is likelier than usual.", "DFT can miss strong correlation in the 5f bands of protactinium, so the real states at the Fermi level may be quite different."], "structure": {"cell": {"a": 7.354, "b": 6.255, "c": 9.569, "beta": 108.9}, "sites": [["Tl", "2e", 0.2379, 0.25, 0.0529], ["Cu", "2e", 0.7262, 0.25, 0.6706], ["Pa", "2e", 0.2731, 0.25, 0.5636], ["Te", "2e", 0.5629, 0.25, 0.8657], ["Te", "2e", 0.5638, 0.25, 0.3946], ["Te", "4f", 0.0174, 0.5056, 0.712]], "relaxed_in": "r²SCAN+rVV10", "starting_structure": "a calculated one from the Alexandria database"}, "values": {"mean_charges_e": {"Tl": 0.53, "Cu": 0.13, "Pa": 1.84, "Te": -0.62}, "charges_of_unlike_sites_e": {"Te1": -0.67, "Te2": -0.73, "Te3": -0.54}, "mean_basin_volumes_Å3": {"Tl": 30.5, "Cu": 14.8, "Pa": 21.9, "Te": 35.3}}, "ground_state": {"method": "r²SCAN+rVV10", "program": "our DFT code", "energy_above_hull_meV_per_atom": 0, "magnetic_order": "none"}, "notes_on_the_results": {"notes": ["The remaining notes are on the crystal's structure and ground state.", "Spin–orbit coupling takes the ground state's density of states at the Fermi level from 0.19 to 0.29 per eV per atom."]}, "run_times": {"this_property": ["Our DFT code, r²SCAN+rVV10 single point with Bader charges (14 atoms, 200 k-points): 24 s on 16 vCPUs (AMD EPYC)."]}}